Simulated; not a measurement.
{"formula": "LaSiBO5", "space_group": "P3_1", "property": "point defect", "of": {"defect": "interstitial H"}, "method": {"name": "HSE06 supercell at one k-point, with the atoms held where r²SCAN left them after a search in PBEsol, and corrected for its size", "program": "VASP 6.6.1, with our DFT code for the band gap and the permittivities, and pydefect 0.10.1 for the correction", "known_error": "Hydrogen's levels were 0.09 eV from measured ones on average in eight semiconductors, though in wide gaps it came out deep where a shallow state is also seen."}, "notes": ["Charges from +1 to −1 were calculated, in a supercell of 72 atoms whose images lie 9.6 Å apart. There, at one mean-value k-point, away from Γ, VASP relaxed eleven defect structures with PBEsol, and then, with r²SCAN, the best at each charge that the defect held. A relaxation stops, often at its first step in the second functional, once it is predicted to gain under 4 meV more in the first or 8 meV in the second, and that gain is counted. One that runs out of steps may have up to 50 meV left. The size correction (after Kumagai and Oba) uses a static permittivity of 10.4 to 11.8 by axis.", "Only its likeliest places were calculated, so a lower one may have been missed. Only the nearest neighbours are listed, so longer bonds may be left out.", "The remaining notes are on the crystal's structure and ground state.", "The gap in r²SCAN is typically 20 to 30% too narrow, by our tests."], "caution": "Some of these results are doubtful; see the notes after them.", "structure": {"cell": {"a": 6.89, "c": 6.738}, "sites": [["La", "3a", -0.0008, 0.4093, 0], ["Si", "3a", -0.002, 0.4135, 0.5016], ["B", "3a", 0.1011, 0.1133, 0.3123], ["O", "3a", -0.0513, 0.9476, 0.4518], ["O", "3a", 0.1348, 0.6068, 0.6611], ["O", "3a", 0.1532, 0.3465, 0.361], ["O", "3a", 0.3324, 0.1414, 0.3137], ["O", "3a", 0.5458, 0.3987, 0.6716]], "relaxed_in": "r²SCAN", "starting_structure": "a measured one from the Crystallography Open Database"}, "values": {"host_band_gap_eV": 7.18, "stable_charges": [1, -1], "transition_levels": [{"charges": "+1/-1", "above_valence_band_eV": 4.16, "below_conduction_band_eV": 3.02}]}, "ground_state": {"method": "r²SCAN", "program": "our DFT code", "energy_above_hull_meV_per_atom": 0, "magnetic_order": "none"}, "notes_on_the_results": {"notes": ["VASP then ran HSE06 on three of the defect's structures and on the perfect cell, with the atoms held. Those are the states that were stable in r²SCAN or might become so, and the hybrid hasn't tested any other charge. The valence-band top is the perfect cell's highest level, moved by r²SCAN's step from its k-point to the true top, and the gap of 7.2 eV is HSE06's by our DFT code.", "As the Fermi level rises through the gap, the defect's charge goes from +1 to −1. (+1/−1) lies 4.16 eV above the valence-band top and 3.02 eV below the conduction-band bottom. It takes more than one electron at once (negative U), and there the charge 0 lies 1.39 eV higher.", "Counting from the valence-band top, the study from r²SCAN's energies, in the same gap, has (+1/−1) at 4.06 eV.", "At a charge of +1, it has 1 O at 1.00 Å. At a charge of −1, it has 1 Si at 1.58 Å, and one O atom has moved 0.8 Å away from it.", "Much of the conduction-band bottom lies on La, whose 4f levels r²SCAN misplaces, so the defect's levels are less sure than usual.", "HSE06 often makes so wide a gap too narrow, by a few tenths of an eV or, in the widest, by over 2 eV, so levels may lie further from one edge or both than is given, and one just inside the true gap may be missed.", "The remaining notes are on the crystal's structure and ground state.", "The crystal's relaxation moved far from the starting structure."]}, "run_times": {"this_property": ["Our DFT code, r²SCAN single point (24 atoms, 4×4×4 k-mesh): 14 s on 4 vCPUs (AMD EPYC).", "Our DFT code, HSE06 single point with band energies (24 atoms, 18 k-points, bands at 6 k-points): 1.7 min on 16 vCPUs (AMD EPYC).", "Our DFT code, r²SCAN single point with band energies (24 atoms, 81 k-points, bands at 4 k-points): 20 s on 4 vCPUs (AMD EPYC).", "Our DFT code, r²SCAN DFPT Γ-point phonons, permittivity and Born charges with their ground state (24 atoms, 4×4×4 k-mesh, further k-points of its own for the field's response): 64 s on 16 vCPUs (AMD EPYC).", "pydefect, finite-size charge corrections, 13 runs: 2 to 3 s each on 4 vCPUs, summing to 28 s.", "Its runs, timed or not, include those on the perfect crystal, and the semilocal search for the defect's structures."]}}